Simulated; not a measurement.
{"subject": "Diffusion of one Y adatom on Pt(100)", "series": ["Adatoms on Pt(100), in which the adatom changes", "Y adatoms on metals' fcc (100) faces, in which the substrate's metal changes"], "substrate": "The cell has Pt₈₀ and one adatom, in 11.10 × 11.10 Å at 90°, and is 23.4 Å high. It was cut from the fcc crystal (a = 3.926 Å in r²SCAN+rVV10), with close-packed rows along x, and its lowest 32 atoms are held. The clean slab was relaxed in each semilocal method, also from one random shake, which found nothing lower by over 0.02 eV. No other reconstruction was tried, whatever the real face does.", "method": {"r²SCAN+rVV10": "Plane-wave PAW in the DFT code, with a cutoff of 570 eV (the middle of a smooth one), 3 × 3 k-points centred on Γ, Gaussian smearing of 0.15 eV extrapolated to zero, and a dipole correction. Sites and saddles were run without spin, unless a test of each found a lower magnetic state. Each site and saddle is converged to 0.03 eV/Å on DFT's own forces, and each saddle's DFT curvature along its path is negative or nearly zero, unless a doubt says otherwise. Forces had an SCF tolerance of 1e-6 eV an atom, which is looser than the default. Each energy had the default, and the program's search for lower electronic states.", "PBEsol": "Converged in the same way at its own lattice constant (-0.2%), with a cutoff of 420 eV. Its points began at r²SCAN+rVV10's, and it had no search of its own for other sites or paths.", "RPBE": "Converged in the same way at its own lattice constant (+1.7%), with a cutoff of 420 eV. Its points began at r²SCAN+rVV10's, and it had no search of its own for other sites or paths.", "search": "The learned potential PET-MAD-S v1.6.0, corrected to this case's 16 r²SCAN+rVV10 points, proposed the structures. From 5 unlike places it found 1 site and traced 1 path between sites, and 2 exchanges with one surface atom, of which DFT followed the lowest if it came within about 0.6 eV of the hops. Every energy here is DFT's, but which sites a saddle joins, and the stability of each point in other directions, rest on that corrected potential.", "left_out": "The energies have no zero-point or thermal part, and no spin–orbit coupling. The cell is neutral, and the surface has no defects but those named."}, "known_errors": ["Against 87 measured barriers on flat faces, mostly of metals, r²SCAN+rVV10's median error is 26% (0.08 eV), more often too high than too low, which misses our mark of 20%. Between cases that share an adatom or a substrate and differ by over 0.1 eV, it has the right order in 169 of 186 pairs, with a mean error of 47% of the mean difference. The measurements have errors too, and those of different laboratories sometimes differ severalfold. On the 67 that all three have, the median errors are 25% in r²SCAN+rVV10, 26% in PBEsol and 19% in RPBE.", "Against 26 measured adsorption energies of metal atoms, nearly all on metals, r²SCAN+rVV10's median error is 26% (0.53 eV; always guessing the measured median gives 15%), and it binds too strongly in 21. That misses our mark of 10%.", "A harder search from other starts, begun on another potential, was made for 24 random cases of this sort. It changed none of 31 barriers by over 0.03 eV, and 2 more had a value in only one of the searches. Rearranged structures are only met by chance, and it met one over 0.1 eV below the usual search's lowest in 1 of those cases. In one its lowest site was 1.6 eV (20%) higher.", "In 15 random cases on flat metals, two more layers with a finer k-mesh and more vacuum changed barriers by a mean of 0.01 eV (2% of their mean size) and at most 0.03 eV, and adsorption energies by a mean of 0.04 eV (1% or less of their mean size) and at most 0.14 eV. In 1 case the larger cell gave no barrier. In one more the two cells' lowest sites were unlike structures, 2.8 eV apart.", "In 11 random cases on flat metals, a wider cell changed barriers by a mean of 0.01 eV (3% of their mean size) and at most 0.07 eV, and adsorption energies by a mean of 0.04 eV (1% of their mean size) and at most 0.11 eV. In one more the two cells' lowest sites were unlike structures, 1.1 eV apart."], "meanings": "An adsorption energy is from the clean slab and the free atom, and is negative where the atom binds. A barrier for hopping is the highest saddle on the lowest route that was found from the adatom's lowest site to a copy of it, less that site's energy. A structure counts as rearranged, and not as a site, if an atom of the slab has left its place, or if the adatom lies over 2 Å below where it would touch the slab from above (by covalent radii). In an exchange the adatom takes a surface atom's place, and that atom becomes the adatom. Its barrier also counts from the lowest site.", "energies_eV": {"barrier for hopping, in the easiest direction": {"r²SCAN+rVV10": 0.887, "PBEsol": 0.883, "RPBE": 0.824}, "barrier for exchange with a surface atom": {"r²SCAN+rVV10": 0.88, "PBEsol": 0.979, "RPBE": 0.694}, "adsorption energy": {"r²SCAN+rVV10": -8.357, "PBEsol": -8.356, "RPBE": -7.21}}, "agreement_between_methods": ["The barrier for hopping spans 0.063 eV among these 3 methods, or 7% of their mean size.", "The adsorption energy spans 1.147 eV among these 3 methods, or 14% of their mean size.", "Of the easiest hop and exchange, the easiest hop is lower in PBEsol, while exchange is lower in RPBE, while the two lie within 0.02 eV in r²SCAN+rVV10.", "They agree on the sign of each energy that more than one of them gives."], "rates_per_second": {"about": "At 25, 100, 250 and 400 °C, for crossing one copy of that saddle from the site that its barrier counts from, by transition-state theory with no tunnelling or recrossing. Every method takes r²SCAN+rVV10's prefactors, which treat the adatom alone, on a held slab, as a quantum harmonic oscillator. The prefactors haven't been checked against measurements, and an error of 0.1 eV in a barrier changes a rate 49-fold at 25 °C and 5.6-fold at 400 °C.", "hopping, in the easiest direction": {"prefactor": "2.5e12, 2.5e12, 2.5e12, 2.5e12 (from vibrations of 3.1, 3.1 and 6.0 THz at the site, and 3.7 and 6.4 THz across the saddle)", "r²SCAN+rVV10": "2.5e-3, 2.6e0, 7.1e3, 5.7e5", "PBEsol": "2.9e-3, 2.9e0, 7.7e3, 6.1e5", "RPBE": "2.9e-2, 1.8e1, 2.9e4, 1.7e6", "fastest_over_slowest": "12, 7.1, 4, 3"}, "exchange with a surface atom": {"prefactor": "2.5e12, 2.5e12, 2.5e12, 2.5e12 (assumed to be that for hopping in the easiest direction, so these rates may be tenfold off or more)", "r²SCAN+rVV10": "3.3e-3, 3.2e0, 8.2e3, 6.4e5", "PBEsol": "7.0e-5, 1.5e-1, 9.2e2, 1.2e5", "RPBE": "4.6e0, 1.0e3, 5.1e5, 1.6e7", "fastest_over_slowest": "6.6e4, 7.1e3, 5.6e2, 1.4e2"}}, "routes_in_r²SCAN+rVV10": {"barrier for hopping, in the easiest direction": "Routes of this height span the whole plane. On the corrected potential one of them has 1 move, of 2.8 Å, and advances by (0.0, 2.8) Å.", "barrier for exchange with a surface atom": "On the corrected potential the Pt atom that is pushed out ends 4.2 Å from where the adatom was."}, "sites_and_saddles_in_r²SCAN+rVV10": {"lowest site": {"place": "a fourfold hollow", "nearest_neighbours_A": "4 Pt at 2.70", "height_over_the_clean_slab's_outermost_atom_A": 1.92, "most_displaced_atom_of_the_slab": "Pt, by 0.12 Å", "adatom's_Bader_charge_e": 1.71, "adatom's_Hirshfeld_moment_muB": 0.0, "change_in_the_work_function_eV": -1.51, "atoms_around_the_adatom_A": "Y 0.00 0.00 0.00; Pt -1.42 -1.42 -1.80; Pt -1.42 1.42 -1.80; Pt 1.42 -1.42 -1.80; Pt 1.42 1.42 -1.80; Pt 0.00 0.00 -3.76"}, "saddle of the hop": {"energy_over_the_lowest_site_eV": 0.887, "place": "a bridge", "nearest_neighbours_A": "1 Pt at 2.50, 1 Pt at 2.51", "height_over_the_clean_slab's_outermost_atom_A": 2.0, "most_displaced_atom_of_the_slab": "Pt, by 0.17 Å", "adatom's_Bader_charge_e": 1.68, "adatom's_Hirshfeld_moment_muB": 0.0, "change_in_the_work_function_eV": -1.61, "adatom's_rough_share_of_the_motion_along_the_path": 0.93, "atoms_around_the_adatom_A": "Y 0.00 0.00 0.00; Pt 1.54 0.00 -1.98; Pt -1.56 0.00 -1.96; Pt 1.37 2.74 -1.93; Pt 1.37 -2.75 -1.93; Pt -1.40 2.75 -1.93; Pt -1.40 -2.75 -1.93; Pt -0.02 1.38 -3.87; Pt -0.02 -1.38 -3.87"}, "saddle of the exchange": {"energy_over_the_lowest_site_eV": 0.88, "nearest_neighbours_A": "1 Pt at 2.65, 2 Pt at 2.67, 1 Pt at 2.93", "height_over_the_clean_slab's_outermost_atom_A": 1.64, "most_displaced_atom_of_the_slab": "Pt, by 1.48 Å, with its neighbours 2 Pt at 2.52, 1 Y at 2.65 Å", "adatom's_Bader_charge_e": 1.74, "adatom's_Hirshfeld_moment_muB": 0.0, "change_in_the_work_function_eV": -1.08, "adatom's_rough_share_of_the_motion_along_the_path": 0.2, "atoms_around_the_adatom_A": "Y 0.00 0.00 0.00; Pt -1.81 -1.81 -0.70; Pt -1.09 1.85 -1.59; Pt 1.85 -1.09 -1.59; Pt 1.75 1.75 -1.56; Pt 0.31 0.31 -3.40; Pt -2.38 0.33 -3.43; Pt 0.34 -2.38 -3.43"}, "end of the exchange": {"nearest_neighbours_A": "1 Pt at 2.74, 2 Pt at 2.85, 1 Pt at 2.98, 2 Pt at 3.02, 2 Pt at 3.03, 1 Pt at 3.16", "height_over_the_clean_slab's_outermost_atom_A": 0.56, "most_displaced_atom_of_the_slab": "Pt, by 2.90 Å, with its neighbours 1 Pt at 2.57, 2 Pt at 2.65, 1 Y at 2.74 Å", "place": "in the place of the atom that it pushed out", "adatom's_Bader_charge_e": 1.87, "adatom's_Hirshfeld_moment_muB": 0.0, "change_in_the_work_function_eV": -0.56, "atoms_around_the_adatom_A": "Y 0.00 0.00 0.00; Pt -1.73 -1.73 1.23; Pt -0.11 2.79 -0.56; Pt 2.79 -0.11 -0.56; Pt 1.25 1.25 -2.40; Pt -1.46 1.22 -2.34; Pt 1.22 -1.46 -2.34; Pt -2.99 -0.13 -0.46; Pt -0.13 -2.99 -0.46; Pt -1.49 -1.49 -2.36; Pt 2.67 2.67 -0.56; Pt -2.88 2.66 -0.53; Pt 2.66 -2.88 -0.53"}}, "clean_surface": {"work_function_eV": {"r²SCAN+rVV10": 5.83, "PBEsol": 5.8, "RPBE": 5.51}, "top_layer's_d_band_centre_from_the_Fermi_level_eV": {"r²SCAN+rVV10": {"Pt": -2.22}}}, "free_atom": {"moment_muB": {"r²SCAN+rVV10": 1.0, "PBEsol": 1.0, "RPBE": 1.0}}, "run_times": ["r²SCAN+rVV10 relaxation of a bulk metal in the DFT code (1 atoms): 10 s on 8 vCPUs (AMD EPYC).", "r²SCAN+rVV10 relaxation of a clean slab (80 atoms): 942 s on 16 vCPUs (AMD EPYC).", "search for sites and paths on the learned potential PET-MAD-S v1.6.0 (81 atoms): 153 s on 8 vCPUs (AMD EPYC).", "r²SCAN+rVV10 single points that steer the search in the DFT code, 3 runs (81 atoms): 25 to 31 s each on one H100.", "search for sites and paths on the learned potential PET-MAD-S v1.6.0, corrected to the DFT points so far, 2 runs (81 atoms): 226 to 237 s each on 8 vCPUs (Intel Xeon).", "r²SCAN+rVV10 points that settle a minimum, and its search for lower states, in the DFT code, 2 runs (81 atoms): 58 to 64 s each on one H100.", "r²SCAN+rVV10 points that settle a saddle, and its search for lower states, in the DFT code, 2 runs (81 atoms): 80 to 92 s each on one H100.", "r²SCAN+rVV10 single point of a clean slab, with the search for lower states, in the DFT code (80 atoms): 872 s on 16 vCPUs (AMD EPYC).", "r²SCAN+rVV10 states of a free atom in the DFT code (1 atoms): 90 s on 8 vCPUs (AMD EPYC).", "r²SCAN+rVV10 single points for the adatom's vibrations in the DFT code, 2 runs (81 atoms): 35 to 38 s each on one H100.", "PBEsol relaxation of a bulk metal in the DFT code (1 atoms): 7 s on 8 vCPUs (AMD EPYC).", "PBEsol relaxation of a clean slab, 2 runs (80 atoms): 21 to 359 s each on 16 vCPUs (AMD EPYC).", "PBEsol single point of a clean slab, with the search for lower states, in the DFT code (80 atoms): 288 s on 16 vCPUs (AMD EPYC).", "PBEsol states of a free atom in the DFT code (1 atoms): 35 s on 8 vCPUs (Intel Xeon).", "PBEsol points that settle a minimum, and its search for lower states, in the DFT code (81 atoms): 31 s on one H100.", "PBEsol points that settle a saddle, and its search for lower states, in the DFT code, 2 runs (81 atoms): 37 to 57 s each on one H100.", "RPBE relaxation of a bulk metal in the DFT code (1 atoms): 8 s on 8 vCPUs (AMD EPYC).", "RPBE relaxation of a clean slab, 2 runs (80 atoms): 20 to 306 s each on 16 vCPUs (AMD EPYC).", "RPBE single point of a clean slab, with the search for lower states, in the DFT code (80 atoms): 298 s on 16 vCPUs (AMD EPYC).", "RPBE states of a free atom in the DFT code (1 atoms): 20 s on 8 vCPUs (AMD EPYC).", "RPBE points that settle a minimum, and its search for lower states, in the DFT code (81 atoms): 43 s on one H100.", "RPBE points that settle a saddle, and its search for lower states, in the DFT code, 2 runs (81 atoms): 44 to 85 s each on one H100."]}